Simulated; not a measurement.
{"formula": "Tl2CdCoF6", "space_group": "P2/m", "property": "altermagnetism and spin splitting", "method": {"name": "r²SCAN+U (U = 2.3 eV on Co)", "program": "dft", "known_error": "Its classing of a given order agreed with a second analysis for all 137 antiferromagnets in our tests, so it is as sure as the calculated order and structure."}, "notes": ["The values leave out spin–orbit coupling.", "The remaining notes are on the crystal's structure and ground state.", "In our tests on five chlorides and bromides, the gap in r²SCAN with a U was up to 1.5 eV too narrow. We have tested no fluoride, whose gap may be several eV too narrow.", "With spin–orbit coupling a gap in r²SCAN+U is usually too narrow, so it needn't be nearer the real one than the gap without.", "r²SCAN+U can choose the wrong magnetic order, or give one to a crystal that really has none.", "With a U, an order of the d orbitals can distort a crystal far more than it really does."], "values": {"is_altermagnet": false, "largest_spin_moment_within_a_sphere_μB": 2.63}, "structure": {"cell": {"a": 4.303, "b": 6.023, "c": 6.015, "beta": 90.07}, "sites": [["Tl", "1a", 0, 0, 0], ["Tl", "1f", 0, 0.5, 0.5], ["Cd", "1e", 0.5, 0.5, 0], ["Co", "1g", 0.5, 0, 0.5], ["F", "1b", 0, 0.5, 0], ["F", "1c", 0, 0, 0.5], ["F", "4o", 0.4961, 0.2384, 0.7376]], "relaxed_in": "r²SCAN+U (U = 2.3 eV on Co)", "starting_structure": "a calculated one, made by putting other elements into a structure from the Materials Project or the Crystallography Open Database and relaxing it with the learned potential PET-OMat"}, "ground_state": {"method": "r²SCAN+U", "program": "dft", "energy_above_hull_meV_per_atom": 4, "magnetic_order": "antiferromagnetic"}, "notes_on_the_results": {"notes": ["In the calculated order, spins are opposed in all of the Co–Co pairs at 4.30 Å and in all at 6.02 Å. The real crystal's pattern can be another.", "It isn't an altermagnet, since a translation takes one spin's atoms to the other's, which makes the two spins' bands the same at every k-point. None of the orders that were searched is one.", "The remaining notes are on the crystal's structure and ground state.", "The crystal's structure is within 0.1 Å of space group P4/mmm.", "The crystal's relaxation began in space group P4/mmm with 10 atoms in the primitive cell, and didn't keep that symmetry."]}}